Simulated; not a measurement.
{"series": "A radical breaks one of a surface atom's bonds (the surface: Si(111), with one F on each top Si atom; the site: 1; the bond: to *Si (a back bond); the atom's end groups: F₃; the atom's bonds to the solid: 1; the atom that the radical attacks: the reacting one; the earlier steps: 2 × F₂)", "what_changes": "the etchant", "about": "These values are gathered from the members' own records, and the series may have further members that aren't given here. A pair of members is compared in the methods that have both. The methods disagree on it if two put it in opposite orders, each by more than any stated margin, and it's otherwise too close to tell if one is within that margin. Signs are counted likewise. A percentage is null where the mean size is within the margin. Agreement between methods doesn't show that they're right.", "quantities": [{"quantity": "the barrier from the lowest earlier minimum on the surface to the saddle, in eV"}, {"quantity": "the largest rise on the whole way from the reactants to the products, any desorption included, in eV"}, {"quantity": "the saddle's energy from the gas, in eV"}, {"quantity": "the adsorption energy, in eV", "methods_and_checks": ["Plane-wave PAW DFT on slabs in the DFT code, with no zero-point terms. A learned potential proposed the structures, r²SCAN+rVV10 converged them, and any other method is a single point on those. For five abstractions of H from silanes and germane by H or Br atoms in the gas, whose measured activation energies are 0.03 to 0.22 eV, r²SCAN+rVV10 and HSE06-D3(BJ) gave no barrier, and CCSD(T) on r²SCAN+rVV10's paths was 67% too low, so all missed our mark. The highest step of one atom's removal didn't predict the measured activation energies of eight whole etches of Si and SiO₂, and missed our mark. Three of those, all by halogens or their atoms, had a stage for which no path to a stable product was found, and the other five were off by 0.8 eV on average (about 80%). RPBE has no dispersion term, so can put a state that dispersion binds, as it does a large adsorbed molecule, far too high. The methods' agreement is therefore also counted without it. A value “on a cluster” is a hybrid's on the slab, corrected to the named method on a cluster that is cut from it, and so isn't independent of that hybrid's."], "agreement": {"margin": 0.03, "all methods but CCSD(T) on a cluster and RPBE and ωB97M-V on a cluster": {"on_each_pair's_order": {"agree": 2, "disagree": 0, "too_close_to_tell": 1}}, "all methods": {"on_each_pair's_order": {"agree": 1, "disagree": 1, "too_close_to_tell": 1}}, "HSE06-D3(BJ) against r²SCAN+rVV10": {"on_each_pair's_order": {"agree": 2, "disagree": 0, "too_close_to_tell": 1}, "mean_difference": 0.03, "mean_absolute_difference_as_percent_of_the_mean_size": 31.0}, "rev-vdW-DF2 against r²SCAN+rVV10": {"on_each_pair's_order": {"agree": 2, "disagree": 0, "too_close_to_tell": 1}, "mean_difference": -0.0167, "mean_absolute_difference_as_percent_of_the_mean_size": 24.1}, "CCSD(T) on a cluster against r²SCAN+rVV10": {"on_each_pair's_order": {"agree": 2, "disagree": 0, "too_close_to_tell": 1}, "mean_difference": 0.0433, "mean_absolute_difference_as_percent_of_the_mean_size": 44.8}, "RPBE against r²SCAN+rVV10": {"on_each_pair's_order": {"agree": 1, "disagree": 0, "too_close_to_tell": 2}, "mean_difference": 0.127, "mean_absolute_difference_as_percent_of_the_mean_size": 131.0}, "ωB97M-V on a cluster against r²SCAN+rVV10": {"on_each_pair's_order": {"agree": 2, "disagree": 0, "too_close_to_tell": 1}, "mean_difference": 0.0433, "mean_absolute_difference_as_percent_of_the_mean_size": 44.8}}}, {"quantity": "the reaction energy, in eV", "methods_and_checks": ["Plane-wave PAW DFT on slabs in the DFT code, with no zero-point terms. A learned potential proposed the structures, r²SCAN+rVV10 converged them, and any other method is a single point on those. For five abstractions of H from silanes and germane by H or Br atoms in the gas, whose measured activation energies are 0.03 to 0.22 eV, r²SCAN+rVV10 and HSE06-D3(BJ) gave no barrier, and CCSD(T) on r²SCAN+rVV10's paths was 67% too low, so all missed our mark. The highest step of one atom's removal didn't predict the measured activation energies of eight whole etches of Si and SiO₂, and missed our mark. Three of those, all by halogens or their atoms, had a stage for which no path to a stable product was found, and the other five were off by 0.8 eV on average (about 80%). RPBE has no dispersion term, so can put a state that dispersion binds, as it does a large adsorbed molecule, far too high. The methods' agreement is therefore also counted without it. A value “on a cluster” is a hybrid's on the slab, corrected to the named method on a cluster that is cut from it, and so isn't independent of that hybrid's."], "agreement": {"margin": 0.03, "all methods but CCSD(T) on a cluster and RPBE and ωB97M-V on a cluster": {"on_each_pair's_order": {"agree": 5, "disagree": 1}}, "all methods": {"on_each_pair's_order": {"agree": 5, "disagree": 1}}, "HSE06-D3(BJ) against r²SCAN+rVV10": {"on_each_pair's_order": {"agree": 6, "disagree": 0}, "mean_difference": -0.0175, "mean_absolute_difference_as_percent_of_the_mean_size": 1.5}, "rev-vdW-DF2 against r²SCAN+rVV10": {"on_each_pair's_order": {"agree": 5, "disagree": 1}, "mean_difference": -0.118, "mean_absolute_difference_as_percent_of_the_mean_size": 4.0}, "CCSD(T) on a cluster against r²SCAN+rVV10": {"on_each_pair's_order": {"agree": 5, "disagree": 1}, "mean_difference": -0.13, "mean_absolute_difference_as_percent_of_the_mean_size": 4.4}, "RPBE against r²SCAN+rVV10": {"on_each_pair's_order": {"agree": 5, "disagree": 1}, "mean_difference": -0.785, "mean_absolute_difference_as_percent_of_the_mean_size": 26.9}, "ωB97M-V on a cluster against r²SCAN+rVV10": {"on_each_pair's_order": {"agree": 5, "disagree": 1}, "mean_difference": -0.0575, "mean_absolute_difference_as_percent_of_the_mean_size": 2.7}}}]}